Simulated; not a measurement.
{"formula": "Ba2CrO4", "space_group": "P2_1/m", "property": "Bader charges", "method": {"name": "r²SCAN+U (U = 1 eV on Cr), with Bader's analysis of the density", "program": "our DFT code", "known_error": "In our tests on over 100 crystals, our DFT code's and VASP's mean charges of an element differed by 0.01 e in the median, and by about 0.3 e at most, in perchlorates, where our DFT code's match a calculation with all the electrons."}, "notes": ["Sites are numbered by element in the order of the structure's list, and are given only where an element's atoms differ by 0.05 e or more.", "A Bader charge is not an oxidation state: in a salt it's usually smaller, and in an alloy it also counts how the atoms share the space.", "Our own script averages the atoms' charges, and gives any maximum of the density on a bond between two like atoms of a non-metal or metalloid to those atoms.", "The remaining notes are on the crystal's structure and ground state.", "In our tests on oxides, the gap in r²SCAN with a U missed measured ones by 0.5 eV on average, and was about as often too wide as too narrow.", "r²SCAN+U can choose the wrong magnetic order, or give one to a crystal that really has none."], "caution": "The crystal's structure or ground state is in some doubt; see the notes after the results.", "structure": {"cell": {"a": 5.534, "b": 5.999, "c": 7.559, "beta": 106.63}, "sites": [["Ba", "2e", 0.1264, 0.25, 0.1155], ["Ba", "2e", 0.7939, 0.25, 0.5021], ["Cr", "2e", 0.3773, 0.25, 0.7445], ["O", "2e", 0.3015, 0.25, 0.4925], ["O", "2e", 0.7078, 0.25, 0.8279], ["O", "4f", 0.2093, 0.0178, 0.7893]], "relaxed_in": "r²SCAN+U (U = 1 eV on Cr)", "starting_structure": "a calculated one from the Alexandria database"}, "values": {"mean_charges_e": {"Ba": 1.57, "Cr": 1.9, "O": -1.26}, "charges_of_unlike_sites_e": {"Ba1": 1.61, "Ba2": 1.54, "O1": -1.31, "O2": -1.25, "O3": -1.24}, "mean_basin_volumes_Å3": {"Ba": 23.8, "Cr": 8.5, "O": 16.0}}, "ground_state": {"method": "r²SCAN+U", "program": "our DFT code", "energy_above_hull_meV_per_atom": 76, "magnetic_order": "antiferromagnetic", "kind_of_order_is_decided_in_this_method": false}, "notes_on_the_results": {"notes": ["The remaining notes are on the crystal's structure and ground state.", "The crystal lies 76 meV per atom above another structure of this formula, one from the Materials Project in space group Pnma.", "The magnetic order is undecided, since the lowest states are too close to rank with confidence.", "The gap depends on the order: in r²SCAN+U and on the same k-points, another state, with a net moment of 2.0 μB per formula unit, has a gap that is 0.11 eV narrower."]}, "run_times": {"this_property": ["Our DFT code, r²SCAN+U single point with Bader charges (14 atoms, 160 k-points, spin-polarised): 61 s on 16 vCPUs (Intel Xeon)."]}}